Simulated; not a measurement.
{"material": "amorphous Hf₀.₈Zr₀.₂O₁.₄₅N₀.₃₆ on Si", "family": "amorphous insulators on silicon, germanium and other cubic channels", "design": {"channel": "Si", "host": "Hf", "guest": "Zr", "share": 0.2, "nitrogen": 0.2}, "what": "one periodic stack of amorphous Hf₀.₈Zr₀.₂O₁.₄₅N₀.₃₆ and Si(001), with two interfaces", "formula": "Hf32Zr8N18O69Si88", "method": "A stack is periodic, with two abrupt interfaces on Si(001), and has no native oxide, interlayer, hydrogen or fixed charge. The insulator has just enough extra anions to take the electrons of the faces' cut bonds. The insulator was melted and quenched between the faces by the learned potential PET-MAD, with every mass set to 25 u, under restraints that keep the channel whole, its back bonds free of anions, the anions apart and the film unpolarised. Then r²SCAN relaxed it for up to about eight steps at one k-point, with the channel's inner planes held, and lined up the two sides by the potentials at their atoms. The insulator's edges are medians over 6 cells of the glass alone, which PET-MAD quenched and r²SCAN relaxed. They are from PBE0 with 1/ε∞ of exact exchange, in one snapshot of PET-MAD's zero-point and 300 K vibrations. The channel's edges are HSE06's at r²SCAN's lattice, with the valence edge raised as spin–orbit coupling raises r²SCAN's. The code is our DFT code, but for the channel's lattice and spin–orbit shift and the glass's ε∞, which are VASP's.", "check_against_measurements": {"summary": "This method failed its check, against internal photoemission from one group on 12 channels and photoemission from seven groups on silicon. Between channels, a change in the insulator's conduction edge over the channel's valence edge was 0.68 eV off (root mean square), where 0.5 was allowed and predicting no change gives 0.70. A change of insulator was 0.69 eV off for electrons, against 0.64, and 0.87 for holes, against 0.92. Without silica, both were about twice as far off as predicting no change. Against internal photoemission, the conduction edges of insulators other than silica lay 0.5 eV too low on silicon, on average, and 0.5 eV too high on germanium. Barriers for holes were 0.7 eV too high on average, and Al₂O₃'s and HfO₂'s on silicon 0.9 to 2.3 eV too high. Nine of the alloy channels weren't compared, SiGe among them. The channel's gap, which the barrier for electrons subtracts, is unchecked, as are the density, the permittivity and the bonds.", "properties": {}}, "caveats": ["The potential feels no long-range field, and it sets where the ions near the interface end up, and so the interface's dipole. Melting eight pairs again in r²SCAN moved their mean barriers by up to 0.7 eV, and the standard errors leave that out.", "A stack has a gap if r²SCAN gives it over 0.3 eV at its one k-point. The others are averaged in, and the mean is unsound if they are the majority.", "By our own rule, a cell is partly crystallised if its cations' strongest Bragg peak is over half a perfect crystal's. Glassy ones have 0.15 to 0.4 of it, and some lie between.", "The hybrid's gaps of these glasses can miss those of real films by about 2 eV either way. Silica's is 9.9 eV against a measured 8.9 (Afanas'ev and Stesmans, 2000)."], "against_photoemission": "This very pair wasn't compared. In the check's HfO₂ on Si, the insulator's conduction edge over the channel's valence edge is 0.65 eV below the median of 3 series of measurements (whose values span 0.1 eV), and the barrier for holes is 1.12 eV above the median of 6 series of measurements (whose values span 0.6 eV). In the check's Hf₀.₉Si₀.₁O₂ on Si, the insulator's conduction edge over the channel's valence edge is 0.25 eV below one group's measured value, and the barrier for holes is 0.63 eV above one group's measured value. Nitrogen moves the valence edge, and this design may miss by another amount.", "this_stack": {"electron_barrier_ev": 0.798, "hole_barrier_ev": 2.718, "r2scan_gap_at_one_k_point_ev": 0.954}, "mean_of_all_stacks": {"electron_barrier_ev": 0.826, "hole_barrier_ev": 2.692, "percent_with_a_gap": 100.0}, "partly_crystallised": false, "strongest_bragg_peak_of_the_cations": 0.329, "mean_atom_of_the_channel_faces": {"bonds_to_insulator_anions": 2.062, "bonds_to_insulator_cations": 0.0, "bonds_along_the_face": 0.0, "share_with_under_four_bonds": 0.0}, "largest_force_left_ev_angstrom": 0.098, "quench_ps": 13.8, "structure_from_learned_potential": {"lattice_angstrom": [[10.88, 0.0, 0.0], [0.0, 10.88, 0.0], [0.0, 0.0, 29.772]], "sites_fractional": [["Si", 0.0116, 0.0189, 0.4682], ["Si", 0.2209, 0.2191, 0.4565], ["Si", 0.9754, 0.4875, 0.4583], ["Si", 0.2639, 0.789, 0.456], ["Si", 0.4915, 0.9728, 0.4577], ["Si", 0.7789, 0.2691, 0.4621], ["Si", 0.5086, 0.5218, 0.4576], ["Si", 0.7221, 0.7233, 0.4591], ["Si", 0.1176, 0.3711, 0.4135], ["Si", 0.3828, 0.1262, 0.4151], ["Si", 0.1213, 0.886, 0.4084], ["Si", 0.367, 0.6302, 0.4133], ["Si", 0.6257, 0.3732, 0.4168], ["Si", 0.8791, 0.1217, 0.4148], ["Si", 0.6249, 0.8661, 0.4108], ["Si", 0.8694, 0.624, 0.4118], ["Si", 0.9968, 0.2478, 0.3659], ["Si", 0.2561, 0.0042, 0.3655], ["Si", 0.9998, 0.7502, 0.3666], ["Si", 0.246, 0.4983, 0.3678], ["Si", 0.5027, 0.2514, 0.3681], ["Si", 0.7506, 0.9997, 0.3677], ["Si", 0.4963, 0.7468, 0.3651], ["Si", 0.7461, 0.4973, 0.3666], ["Si", 0.125, 0.125, 0.3197], ["Si", 0.375, 0.375, 0.3197], ["Si", 0.125, 0.625, 0.3197], ["Si", 0.375, 0.875, 0.3197], ["Si", 0.625, 0.125, 0.3197], ["Si", 0.875, 0.375, 0.3197], ["Si", 0.625, 0.625, 0.3197], ["Si", 0.875, 0.875, 0.3197], ["Si", 0.0, 0.0, 0.2741], ["Si", 0.25, 0.25, 0.2741], ["Si", 0.0, 0.5, 0.2741], ["Si", 0.25, 0.75, 0.2741], ["Si", 0.5, 0.0, 0.2741], ["Si", 0.75, 0.25, 0.2741], ["Si", 0.5, 0.5, 0.2741], ["Si", 0.75, 0.75, 0.2741], ["Si", 0.125, 0.375, 0.2284], ["Si", 0.375, 0.125, 0.2284], ["Si", 0.125, 0.875, 0.2284], ["Si", 0.375, 0.625, 0.2284], ["Si", 0.625, 0.375, 0.2284], ["Si", 0.875, 0.125, 0.2284], ["Si", 0.625, 0.875, 0.2284], ["Si", 0.875, 0.625, 0.2284], ["Si", 0.0, 0.25, 0.1827], ["Si", 0.25, 0.0, 0.1827], ["Si", 0.0, 0.75, 0.1827], ["Si", 0.25, 0.5, 0.1827], ["Si", 0.5, 0.25, 0.1827], ["Si", 0.75, 0.0, 0.1827], ["Si", 0.5, 0.75, 0.1827], ["Si", 0.75, 0.5, 0.1827], ["Si", 0.125, 0.125, 0.137], ["Si", 0.375, 0.375, 0.137], ["Si", 0.125, 0.625, 0.137], ["Si", 0.375, 0.875, 0.137], ["Si", 0.625, 0.125, 0.137], ["Si", 0.875, 0.375, 0.137], ["Si", 0.625, 0.625, 0.137], ["Si", 0.875, 0.875, 0.137], ["Si", 0.004, 0.9956, 0.0909], ["Si", 0.2545, 0.2476, 0.0894], ["Si", 0.0002, 0.5025, 0.0919], ["Si", 0.2528, 0.7482, 0.0914], ["Si", 0.5, 0.0008, 0.0897], ["Si", 0.7491, 0.2499, 0.092], ["Si", 0.5008, 0.5003, 0.0908], ["Si", 0.7505, 0.753, 0.0885], ["Si", 0.1347, 0.3852, 0.0474], ["Si", 0.3724, 0.1178, 0.0402], ["Si", 0.1319, 0.8727, 0.0446], ["Si", 0.378, 0.625, 0.0445], ["Si", 0.6275, 0.3775, 0.0455], ["Si", 0.8759, 0.1217, 0.0486], ["Si", 0.634, 0.889, 0.042], ["Si", 0.8785, 0.6248, 0.0436], ["Si", 0.9917, 0.266, 0.0107], ["Si", 0.2739, 0.9628, 0.9926], ["Si", 0.0249, 0.7315, 1.0], ["Si", 0.2324, 0.5255, 0.9961], ["Si", 0.5224, 0.2299, 0.0011], ["Si", 0.7376, 0.0433, 0.994], ["Si", 0.4921, 0.7685, 0.0026], ["Si", 0.7844, 0.4717, 0.9987], ["Hf", 0.325, 0.5117, 0.6328], ["O", 0.7665, 0.7575, 0.8874], ["Hf", 0.1764, 0.9106, 0.8805], ["N", 0.0651, 0.8664, 0.779], ["O", 0.7109, 0.5002, 0.5535], ["O", 0.444, 0.2012, 0.5876], ["Hf", 0.5943, 0.1447, 0.5449], ["Hf", 0.5545, 0.751, 0.6661], ["O", 0.9753, 0.4821, 0.6225], ["N", 0.6488, 0.1636, 0.9768], ["O", 0.0614, 0.2037, 0.9679], ["N", 0.7002, 0.1994, 0.604], ["O", 0.1702, 0.5825, 0.6607], ["O", 0.4891, 0.4386, 0.597], ["O", 0.0371, 0.7865, 0.8691], ["Hf", 0.2719, 0.746, 0.6987], ["O", 0.8685, 0.4123, 0.7387], ["O", 0.4464, 0.4917, 0.5081], ["Zr", 0.0198, 0.7451, 0.5287], ["O", 0.682, 0.209, 0.8738], ["N", 0.5625, 0.687, 0.845], ["Hf", 0.5024, 0.501, 0.7198], ["O", 0.9918, 0.8738, 0.4849], ["O", 0.4268, 0.2053, 0.8442], ["O", 0.2823, 0.4723, 0.9479], ["N", 0.5472, 0.4534, 0.8909], ["N", 0.0923, 0.3048, 0.6922], ["Hf", 0.1319, 0.9757, 0.6332], ["Zr", 0.9678, 0.1448, 0.6958], ["Hf", 0.4053, 0.0326, 0.6259], ["O", 0.2121, 0.7555, 0.5085], ["Hf", 0.3696, 0.3758, 0.9019], ["O", 0.8001, 0.9865, 0.949], ["N", 0.5468, 0.9286, 0.8076], ["Zr", 0.945, 0.8624, 0.725], ["Hf", 0.3156, 0.8018, 0.5662], ["O", 0.2444, 0.2874, 0.5046], ["O", 0.1435, 0.0942, 0.4671], ["Hf", 0.6602, 0.8536, 0.5584], ["O", 0.7479, 0.2052, 0.5118], ["O", 0.098, 0.815, 0.6762], ["O", 0.9621, 0.0774, 0.5164], ["Hf", 0.9349, 0.0783, 0.8134], ["Zr", 0.0125, 0.6668, 0.6384], ["O", 0.8445, 0.2371, 0.797], ["N", 0.3552, 0.8665, 0.7454], ["O", 0.4461, 0.6092, 0.7739], ["O", 0.7992, 0.7784, 0.77], ["N", 0.3398, 0.1359, 0.7544], ["O", 0.252, 0.1208, 0.6492], ["O", 0.8868, 0.3606, 0.9912], ["O", 0.8007, 0.9687, 0.8437], ["N", 0.9727, 0.575, 0.7898], ["Hf", 0.0981, 0.7064, 0.8096], ["O", 0.8962, 0.0329, 0.7512], ["O", 0.2729, 0.3793, 0.7503], ["O", 0.3526, 0.4326, 0.8362], ["O", 0.112, 0.1384, 0.7979], ["Zr", 0.7144, 0.2912, 0.7426], ["N", 0.004, 0.5658, 0.5075], ["O", 0.7904, 0.9738, 0.5844], ["Hf", 0.2111, 0.9924, 0.77], ["O", 0.2264, 0.9759, 0.9407], ["Zr", 0.658, 0.3197, 0.9254], ["Zr", 0.5546, 0.5916, 0.5599], ["O", 0.3865, 0.865, 0.9858], ["O", 0.0895, 0.3705, 0.8014], ["O", 0.1876, 0.6322, 0.75], ["Hf", 0.2867, 0.2403, 0.7009], ["O", 0.9557, 0.3173, 0.5655], ["O", 0.6132, 0.6229, 0.4765], ["N", 0.5103, 0.1288, 0.6756], ["O", 0.5498, 0.7049, 0.9578], ["N", 0.362, 0.8523, 0.6449], ["N", 0.024, 0.0339, 0.8798], ["O", 0.7782, 0.1776, 0.6929], ["N", 0.0083, 0.1305, 0.6244], ["O", 0.4881, 0.7761, 0.5416], ["O", 0.2628, 0.7413, 0.843], ["O", 0.1075, 0.0238, 0.7057], ["O", 0.2377, 0.3704, 0.5971], ["Hf", 0.7115, 0.0371, 0.6481], ["O", 0.1275, 0.6287, 0.9836], ["Hf", 0.0606, 0.2084, 0.9031], ["O", 0.639, 0.3887, 0.6884], ["O", 0.9097, 0.6749, 0.5808], ["Hf", 0.908, 0.4049, 0.8192], ["Hf", 0.6974, 0.8185, 0.8248], ["O", 0.8772, 0.9601, 0.6702], ["Hf", 0.5746, 0.1124, 0.8336], ["N", 0.4115, 0.6256, 0.6793], ["Hf", 0.5624, 0.2868, 0.6386], ["Hf", 0.3784, 0.3387, 0.5428], ["Hf", 0.8123, 0.5956, 0.7495], ["Hf", 0.8945, 0.8885, 0.9052], ["O", 0.5005, 0.2528, 0.5065], ["O", 0.2194, 0.2677, 0.8801], ["O", 0.5573, 0.3821, 0.7701], ["O", 0.6418, 0.6284, 0.7131], ["Hf", 0.2691, 0.2705, 0.8087], ["O", 0.7373, 0.5009, 0.8089], ["O", 0.4, 0.3733, 0.6754], ["O", 0.5652, 0.987, 0.5954], ["N", 0.7379, 0.4924, 0.9447], ["O", 0.1122, 0.7943, 0.5908], ["O", 0.9715, 0.8016, 0.9567], ["Zr", 0.8804, 0.1444, 0.5674], ["Hf", 0.0736, 0.3208, 0.6206], ["Hf", 0.8891, 0.4917, 0.5572], ["O", 0.2808, 0.976, 0.8327], ["O", 0.3731, 0.8857, 0.4715], ["Hf", 0.6398, 0.6251, 0.9104], ["O", 0.9083, 0.6785, 0.6962], ["N", 0.6345, 0.7194, 0.607], ["Hf", 0.5333, 0.5026, 0.8235], ["O", 0.7632, 0.7756, 0.5089], ["O", 0.6149, 0.1409, 0.7694], ["O", 0.873, 0.3832, 0.4782], ["O", 0.9403, 0.3257, 0.8788], ["O", 0.5733, 0.9924, 0.5056], ["Hf", 0.4158, 0.7757, 0.8072], ["O", 0.2619, 0.9803, 0.5799], ["Hf", 0.1017, 0.4622, 0.7437], ["O", 0.6153, 0.9132, 0.6924], ["O", 0.4715, 0.2907, 0.9519], ["O", 0.3448, 0.6242, 0.5821], ["Hf", 0.4945, 0.0169, 0.7368]]}, "structure_after_r2scan": {"lattice_angstrom": [[10.88, 0.0, 0.0], [0.0, 10.88, 0.0], [0.0, 0.0, 29.772]], "sites_fractional": [["Si", 0.0114, 0.0111, 0.465], ["Si", 0.2181, 0.2191, 0.4559], ["Si", 0.9732, 0.4856, 0.4576], ["Si", 0.2639, 0.7876, 0.4546], ["Si", 0.4887, 0.9727, 0.4568], ["Si", 0.7766, 0.2687, 0.4613], ["Si", 0.5064, 0.5208, 0.4564], ["Si", 0.7185, 0.7229, 0.4584], ["Si", 0.1163, 0.3709, 0.4131], ["Si", 0.381, 0.1271, 0.4149], ["Si", 0.1189, 0.8862, 0.4088], ["Si", 0.3657, 0.6293, 0.4128], ["Si", 0.6228, 0.3717, 0.4167], ["Si", 0.8768, 0.1213, 0.4156], ["Si", 0.6233, 0.8668, 0.4104], ["Si", 0.8687, 0.6249, 0.4119], ["Si", 0.9951, 0.2462, 0.3659], ["Si", 0.2555, 0.0026, 0.3655], ["Si", 0.9998, 0.7498, 0.3661], ["Si", 0.2451, 0.4972, 0.3671], ["Si", 0.5016, 0.2503, 0.3674], ["Si", 0.7504, 0.0001, 0.3673], ["Si", 0.4959, 0.7461, 0.3647], ["Si", 0.7456, 0.4967, 0.3666], ["Si", 0.125, 0.125, 0.3197], ["Si", 0.375, 0.375, 0.3197], ["Si", 0.125, 0.625, 0.3197], ["Si", 0.375, 0.875, 0.3197], ["Si", 0.625, 0.125, 0.3197], ["Si", 0.875, 0.375, 0.3197], ["Si", 0.625, 0.625, 0.3197], ["Si", 0.875, 0.875, 0.3197], ["Si", 0.0, 0.0, 0.2741], ["Si", 0.25, 0.25, 0.2741], ["Si", 0.0, 0.5, 0.2741], ["Si", 0.25, 0.75, 0.2741], ["Si", 0.5, 0.0, 0.2741], ["Si", 0.75, 0.25, 0.2741], ["Si", 0.5, 0.5, 0.2741], ["Si", 0.75, 0.75, 0.2741], ["Si", 0.125, 0.375, 0.2284], ["Si", 0.375, 0.125, 0.2284], ["Si", 0.125, 0.875, 0.2284], ["Si", 0.375, 0.625, 0.2284], ["Si", 0.625, 0.375, 0.2284], ["Si", 0.875, 0.125, 0.2284], ["Si", 0.625, 0.875, 0.2284], ["Si", 0.875, 0.625, 0.2284], ["Si", 0.0, 0.25, 0.1827], ["Si", 0.25, 0.0, 0.1827], ["Si", 0.0, 0.75, 0.1827], ["Si", 0.25, 0.5, 0.1827], ["Si", 0.5, 0.25, 0.1827], ["Si", 0.75, 0.0, 0.1827], ["Si", 0.5, 0.75, 0.1827], ["Si", 0.75, 0.5, 0.1827], ["Si", 0.125, 0.125, 0.137], ["Si", 0.375, 0.375, 0.137], ["Si", 0.125, 0.625, 0.137], ["Si", 0.375, 0.875, 0.137], ["Si", 0.625, 0.125, 0.137], ["Si", 0.875, 0.375, 0.137], ["Si", 0.625, 0.625, 0.137], ["Si", 0.875, 0.875, 0.137], ["Si", 0.0022, 0.9978, 0.0909], ["Si", 0.253, 0.2482, 0.0895], ["Si", 0.9994, 0.5031, 0.0916], ["Si", 0.2517, 0.7501, 0.0912], ["Si", 0.4989, 0.0002, 0.0895], ["Si", 0.7478, 0.2507, 0.0916], ["Si", 0.5014, 0.5006, 0.0902], ["Si", 0.7479, 0.754, 0.0882], ["Si", 0.1319, 0.3831, 0.0469], ["Si", 0.3708, 0.1185, 0.04], ["Si", 0.1307, 0.8769, 0.0442], ["Si", 0.3774, 0.6267, 0.0445], ["Si", 0.6264, 0.3772, 0.0436], ["Si", 0.8729, 0.1214, 0.0478], ["Si", 0.629, 0.8883, 0.0405], ["Si", 0.8766, 0.6269, 0.0429], ["Si", 0.9876, 0.2659, 0.0097], ["Si", 0.2702, 0.9685, 0.9915], ["Si", 0.0275, 0.7325, 0.0007], ["Si", 0.2314, 0.5259, 0.9981], ["Si", 0.5222, 0.2264, 0.0004], ["Si", 0.7359, 0.0404, 0.9934], ["Si", 0.4832, 0.7719, 0.0005], ["Si", 0.7856, 0.4732, 0.9971], ["Hf", 0.324, 0.5102, 0.6324], ["O", 0.767, 0.7557, 0.887], ["Hf", 0.1809, 0.8743, 0.8829], ["N", 0.0921, 0.83, 0.7696], ["O", 0.7109, 0.4993, 0.5534], ["O", 0.4429, 0.2011, 0.5871], ["Hf", 0.5921, 0.1448, 0.5444], ["Hf", 0.546, 0.7528, 0.6657], ["O", 0.9764, 0.4768, 0.6216], ["N", 0.6453, 0.1579, 0.9747], ["O", 0.054, 0.2008, 0.9668], ["N", 0.6991, 0.1971, 0.6042], ["O", 0.1702, 0.5843, 0.6577], ["O", 0.4884, 0.4378, 0.5962], ["O", 0.0377, 0.7664, 0.8654], ["Hf", 0.2636, 0.7381, 0.7012], ["O", 0.8765, 0.4063, 0.7371], ["O", 0.4447, 0.4901, 0.5068], ["Zr", 0.0205, 0.7412, 0.5275], ["O", 0.6911, 0.2286, 0.8722], ["N", 0.5691, 0.6824, 0.843], ["Hf", 0.5038, 0.5027, 0.7196], ["O", 0.9812, 0.8664, 0.4842], ["O", 0.4417, 0.1839, 0.8393], ["O", 0.2795, 0.4761, 0.9491], ["N", 0.5442, 0.4569, 0.8919], ["N", 0.0952, 0.295, 0.6911], ["Hf", 0.1314, 0.9723, 0.6325], ["Zr", 0.9687, 0.1384, 0.6979], ["Hf", 0.4045, 0.0291, 0.6258], ["O", 0.2119, 0.7526, 0.507], ["Hf", 0.3681, 0.3804, 0.9043], ["O", 0.8032, 0.9795, 0.9495], ["N", 0.5506, 0.9242, 0.8074], ["Zr", 0.9499, 0.8576, 0.7262], ["Hf", 0.3132, 0.7979, 0.5653], ["O", 0.2426, 0.2878, 0.5039], ["O", 0.1401, 0.0962, 0.467], ["Hf", 0.6561, 0.8526, 0.5588], ["O", 0.7467, 0.2018, 0.5108], ["O", 0.0949, 0.8115, 0.6738], ["O", 0.9643, 0.0675, 0.5161], ["Hf", 0.9391, 0.0916, 0.8217], ["Zr", 0.0091, 0.6627, 0.6373], ["O", 0.8378, 0.2346, 0.7932], ["N", 0.3621, 0.856, 0.7457], ["O", 0.4445, 0.6023, 0.775], ["O", 0.8077, 0.7717, 0.772], ["N", 0.3417, 0.1205, 0.7544], ["O", 0.25, 0.1162, 0.6485], ["O", 0.8852, 0.3604, 0.9887], ["O", 0.7917, 0.9797, 0.8452], ["N", 0.9721, 0.5595, 0.7914], ["Hf", 0.1065, 0.6818, 0.8082], ["O", 0.9216, 0.0291, 0.7582], ["O", 0.2709, 0.3576, 0.7509], ["O", 0.3573, 0.4184, 0.8362], ["O", 0.128, 0.1219, 0.8047], ["Zr", 0.7121, 0.2912, 0.7422], ["N", 0.0033, 0.561, 0.5072], ["O", 0.7902, 0.9688, 0.586], ["Hf", 0.2108, 0.9803, 0.7702], ["O", 0.218, 0.9947, 0.9393], ["Zr", 0.6566, 0.3232, 0.9264], ["Zr", 0.5536, 0.5894, 0.5587], ["O", 0.3755, 0.8637, 0.9801], ["O", 0.0865, 0.3543, 0.8009], ["O", 0.1926, 0.6055, 0.7482], ["Hf", 0.3004, 0.2297, 0.7004], ["O", 0.956, 0.3099, 0.5654], ["O", 0.6116, 0.6203, 0.4753], ["N", 0.4987, 0.1336, 0.6765], ["O", 0.5444, 0.7079, 0.956], ["N", 0.3631, 0.848, 0.645], ["N", 0.033, 0.0011, 0.8781], ["O", 0.779, 0.1722, 0.6941], ["N", 0.0066, 0.1229, 0.6247], ["O", 0.4856, 0.7744, 0.5405], ["O", 0.2683, 0.7122, 0.8462], ["O", 0.1105, 0.0161, 0.7059], ["O", 0.2367, 0.3672, 0.5973], ["Hf", 0.714, 0.0366, 0.6481], ["O", 0.1288, 0.6295, 0.9844], ["Hf", 0.0951, 0.1631, 0.906], ["O", 0.6406, 0.3887, 0.6876], ["O", 0.909, 0.6695, 0.5796], ["Hf", 0.909, 0.3894, 0.8194], ["Hf", 0.701, 0.8165, 0.8248], ["O", 0.875, 0.9599, 0.6739], ["Hf", 0.5987, 0.106, 0.8331], ["N", 0.4077, 0.6235, 0.68], ["Hf", 0.561, 0.2876, 0.638], ["Hf", 0.3762, 0.338, 0.5421], ["Hf", 0.8157, 0.5892, 0.7491], ["Hf", 0.8956, 0.8812, 0.9059], ["O", 0.4978, 0.2518, 0.5058], ["O", 0.2386, 0.2534, 0.8825], ["O", 0.5507, 0.3753, 0.7685], ["O", 0.642, 0.6285, 0.7137], ["Hf", 0.2806, 0.2536, 0.8096], ["O", 0.736, 0.4833, 0.8055], ["O", 0.4003, 0.3753, 0.6755], ["O", 0.5642, 0.9894, 0.5944], ["N", 0.742, 0.4953, 0.9424], ["O", 0.1129, 0.7917, 0.5893], ["O", 0.9876, 0.7998, 0.9541], ["Zr", 0.8823, 0.1369, 0.5658], ["Hf", 0.0736, 0.3138, 0.6205], ["Hf", 0.8897, 0.4858, 0.5568], ["O", 0.2818, 0.9379, 0.8334], ["O", 0.3699, 0.887, 0.4708], ["Hf", 0.637, 0.6258, 0.9098], ["O", 0.9107, 0.6715, 0.697], ["N", 0.6277, 0.7184, 0.6072], ["Hf", 0.5332, 0.4942, 0.823], ["O", 0.7531, 0.7753, 0.5088], ["O", 0.62, 0.1356, 0.7682], ["O", 0.8697, 0.3829, 0.478], ["O", 0.966, 0.2482, 0.8671], ["O", 0.5675, 0.9935, 0.505], ["Hf", 0.416, 0.7723, 0.8091], ["O", 0.2642, 0.978, 0.5794], ["Hf", 0.0995, 0.441, 0.743], ["O", 0.6116, 0.9155, 0.6905], ["O", 0.4682, 0.2889, 0.9518], ["O", 0.3451, 0.6212, 0.5811], ["Hf", 0.4956, 0.0095, 0.739]]}, "definitions": "The barrier for holes is the channel's valence edge less the insulator's, and that for electrons is the insulator's conduction edge less the channel's. By our own rule, the glass's valence edge passes over one filled level for every 20 anions, which in oxides usually puts it 0.2 to 0.7 eV under the highest, and with nitrogen can put it further. Its conduction edge passes over up to as many empty levels that are spread over fewer than ten atoms.", "run_times": ["r²SCAN and HSE06 on the channel's crystal in our DFT code (8 atoms): 26 s on 16 vCPUs (Intel Xeon).", "melt, quench and vibrations of the glass with PET-MAD, 6 runs (99 atoms): 2,174 to 2,354 s each on 4 vCPUs (AMD EPYC).", "r²SCAN relaxation of the glass in our DFT code, 6 runs (99 atoms): 204 to 895 s each on 16 vCPUs (AMD EPYC, Intel Xeon).", "levels of the glass in our DFT code, once with HSE06 and twice with dielectric-dependent PBE0, 6 runs (99 atoms): 381 to 1,133 s each on 16 vCPUs (AMD EPYC, Intel Xeon).", "melt and quench of the insulator on the channel with PET-MAD, 10 runs (215 atoms): 589 to 1,355 s each on 16 vCPUs (AMD EPYC, Intel Xeon).", "r²SCAN relaxation of the stack in our DFT code, 10 runs (215 atoms): 275 to 471 s each on 16 vCPUs (Intel Xeon)."]}